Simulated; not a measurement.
{"title": "an adsorbed ReO taking O from the terrace, and leaving as ReO₂, on Re(0001) with 4 O on the cell's terrace", "sort": "a metal adatom's uptake of a ligand, and its desorption", "process": "chemical etching, by neutral molecules or atoms in a vacuum, with no ions, light or solvent", "equation": "*ReO + *O → ReO₂(g)", "notation": "A star marks an atom or group that is bound to the metal, and (g) one molecule in the gas. The adatom is written with every ligand that touches it, whether or not that also touches the terrace.", "surface": "Re(0001), with one Re adatom as *ReO, and 4 further O on the terrace in each cell (3.8 per nm²). A learned potential relaxed 240 arrangements, and DFT 3 of the lowest that have just those ligands on the adatom, a further O near it and a whole terrace. The lowest that kept those ligands and the terrace in DFT is used, and another form may be lower.", "series": [{"series": "A metal's adatom takes a ligand from the terrace and desorbs (the element that it takes: O; the atoms of that element that it already has: 1; its other ligands, which are O atoms: 0; the atoms of that element on the cell's terrace: 4)", "what_changes": "the metal and its face", "here": "Re on Re(0001)"}, {"series": "A metal's adatom takes a ligand from the terrace and desorbs (the metal and its face: Re on Re(0001); the atoms of that element that it already has: 1; its other ligands, which are O atoms: 0; the atoms of that element on the cell's terrace: 4)", "what_changes": "the element that it takes", "here": "O"}, {"series": "A metal's adatom takes a ligand from the terrace and desorbs (the metal and its face: Re on Re(0001); the element that it takes: O; its other ligands, which are O atoms: 0; the atoms of that element on the cell's terrace: 4)", "what_changes": "the atoms of that element that it already has", "here": 1}, {"series": "A metal's adatom takes a ligand from the terrace and desorbs (the metal and its face: Re on Re(0001); the element that it takes: O; the atoms of that element that it already has: 1; its other ligands, which are O atoms: 0)", "what_changes": "the atoms of that element on the cell's terrace", "here": 4}], "method": {"slab": "The slab was cut from the bulk crystal, with 4 atomic layers. The lowest 2 are held at the bulk's places. For this record DFT relaxed all but the 32 held atoms of the slab's 70 (Re₆₅O₅), in a periodic cell of 11.01 by 11.01 Å at 120° (1.05 nm²) that is 22.5 Å high.", "dft": "Plane-wave PAW DFT, with a cutoff of 540 eV (around which the plane waves fade out), a 3×3 mesh of k-points centred on Γ, Gaussian smearing of 0.2 eV and a dipole correction. Each gas is one molecule in a box, at the same cutoff. Structures were converged on r²SCAN+rVV10's own forces, to 0.03 eV/Å unless a doubt says otherwise, by our optimiser, in which a learned potential only chooses the next point. Each energy is then a single point with a search for lower electronic states, magnetic ones included. The values in rev-vdW-DF2 and RPBE are such single points on r²SCAN+rVV10's structures, and not those methods' own minima or saddles. RPBE has no dispersion term, so can put a state that dispersion binds, as it does a large adsorbed molecule, far too high.", "search": "Paths were searched with the potential PET-MAD (PET-MAD-S 1.6, learned from r²SCAN without spin), with D3(BJ) added. From 6 choices of reacting atoms it relaxed 380 poses with the bonds half made, tried to climb from 11 of them to saddles, and drove the bonds from 40 other starts, and found 40 paths, repeats included. The choices were of these sorts: with O pulled along the terrace; with O pulled off the terrace. 8 of the lowest paths were then tried in DFT. The record gives the lowest, preferring those without side reactions. Each saddle has a negative curvature in DFT, and was followed down on both sides. A lower path, or another reaction altogether, may exist. Beside those counts, a second search from 46 new starts, with another learned potential, offered DFT two further paths. Lastly, a learned potential tried 196 hops, turns and uptakes, in search of a lower route, with any minima that the terrace's symmetry or an exchange of like atoms relates taken as one. That gave none.", "zero_point_terms": "They are harmonic, from the vibrations of 9 atoms at and around the reacting bonds, with all the others held.", "warnings": "The optimiser's points go through the program's interface for dynamics, which can warn of a trajectory's energy whenever the search jumps to an unrelated structure. A real change of electronic state at a given structure shows against its single point, and is then listed as a doubt."}, "known_errors": ["This sort of step hasn't been checked against measurements. In a related check of 14 measured bonds of H, O, Cl and I atoms to metals, r²SCAN+rVV10 overbound by a mean 12% (28% in the four with a halogen), where RPBE erred by 5%.", "In 25 such steps whose site and path were searched again, from other seeds and harder, the barrier moved by a mean 0.09 eV (16%). It fell by 0.1 to 0.2 eV in four, and rose by 0.1 to 0.5 eV in six. ", "Energies are electronic ones, extrapolated to no smearing, with no zero-point, thermal or entropy terms and no spin–orbit coupling. They hold for this slab and coverage, and the slab's size wasn't varied for this case.", "The adatom stands for one that a step edge, an ion or earlier etching has supplied, and the cost of making it isn't included. Real metals often etch through a thicker reacted layer, or as dimers and trimers, which weren't calculated."], "doubts": ["The leaving molecule has an open shell, for which semilocal DFT without spin–orbit coupling is less sure. That bears only on the energies to the gas."], "reacting_bonds": {"mechanism_searched": "The adatom binds one more O, which may also stay bound to the terrace. The path ends at the adsorbed ReO₂, if that has a minimum, and the desorption is then given only as an energy.", "bonds_to_form": ["Re65–O69"], "bonds_free_to_break_or_stay": ["Re63–O69", "Re62–O69"]}, "outcome": "One saddle was found on the path. The step's largest rise is from the surface before the step to the products apart. At the path's end the new ligand is on 3 terrace atoms.", "values": [{"quantity": "barrier", "definition": "The energy of the saddle less that of the surface before the step.", "eV": {"r²SCAN+rVV10": 0.68, "rev-vdW-DF2": 0.57, "RPBE": 0.6}, "agreement": "The slab's 2 methods with dispersion span 0.11 eV, or 16% of r²SCAN+rVV10's value.", "zero_point_term_to_add_eV": {"r²SCAN+rVV10": -0.02}}, {"quantity": "reverse barrier", "definition": "The energy of the saddle less that of the path's end.", "eV": {"r²SCAN+rVV10": 0.44, "rev-vdW-DF2": 0.39, "RPBE": 0.33}, "agreement": "The slab's 2 methods with dispersion span 0.05 eV, or 11% of r²SCAN+rVV10's value.", "zero_point_term_to_add_eV": {"r²SCAN+rVV10": 0.0}}, {"quantity": "largest rise", "definition": "Each method's own largest rise from one state to a later one, between the reactants and the products, among the states that it calculated. In r²SCAN+rVV10 it's from the surface before the step to the products apart.", "eV": {"r²SCAN+rVV10": 5.82, "rev-vdW-DF2": 5.6, "RPBE": 4.31}, "agreement": "The slab's 2 methods with dispersion span 0.22 eV, or 4% of r²SCAN+rVV10's value.", "zero_point_term_to_add_eV": {"r²SCAN+rVV10": -0.05}}, {"quantity": "reaction energy", "definition": "The energy of the products apart less that of the surface before the step. It's negative where the step releases energy. The surface after is the lowest of 3 relaxed forms.", "eV": {"r²SCAN+rVV10": 5.82, "rev-vdW-DF2": 5.6, "RPBE": 4.31}, "agreement": "The slab's 2 methods with dispersion agree on the sign, and span 0.22 eV, or 4% of r²SCAN+rVV10's value. RPBE, without dispersion, has the same sign as r²SCAN+rVV10.", "zero_point_term_to_add_eV": {"r²SCAN+rVV10": -0.05}}, {"quantity": "reaction energy before anything leaves", "definition": "The energy of the path's end less that of the surface before the step. The path's end may not be the adsorbed product's lowest form.", "eV": {"r²SCAN+rVV10": 0.24, "rev-vdW-DF2": 0.19, "RPBE": 0.27}, "agreement": "The slab's 2 methods with dispersion agree on the sign, and span 0.05 eV, or 21% of r²SCAN+rVV10's value. RPBE, without dispersion, has the same sign as r²SCAN+rVV10.", "zero_point_term_to_add_eV": {"r²SCAN+rVV10": -0.01}}, {"quantity": "desorption energy of what leaves", "definition": "The energy of the products apart less that of the path's end. It includes the surface's relaxation afterwards, and no barrier to it was searched for. The path's end may not be the adsorbed product's lowest form.", "eV": {"r²SCAN+rVV10": 5.59, "rev-vdW-DF2": 5.41, "RPBE": 4.04}, "agreement": "The slab's 2 methods with dispersion agree on the sign, and span 0.18 eV, or 3% of r²SCAN+rVV10's value. RPBE, without dispersion, has the same sign as r²SCAN+rVV10.", "zero_point_term_to_add_eV": {"r²SCAN+rVV10": -0.04}}, {"quantity": "reaction energy to the lowest adsorbed product found", "definition": "The energy of the lowest adsorbed product of a separate search, to which no path was calculated, less that of the surface before the step. In it the adatom is on 4 terrace atoms, and has O at 1.83 Å (on 1 terrace atom) and O at 1.85 Å (on 1 terrace atom).", "eV": {"r²SCAN+rVV10": -0.21, "rev-vdW-DF2": -0.29, "RPBE": -0.24}, "agreement": "The slab's 2 methods with dispersion agree on the sign, and span 0.08 eV, or 38% of r²SCAN+rVV10's value. RPBE, without dispersion, has the same sign as r²SCAN+rVV10."}, {"quantity": "desorption energy from the lowest adsorbed product found", "definition": "The energy of the products apart less that of this adsorbed product. No barrier to it was searched for.", "eV": {"r²SCAN+rVV10": 6.04, "rev-vdW-DF2": 5.89, "RPBE": 4.55}, "agreement": "The slab's 2 methods with dispersion agree on the sign, and span 0.15 eV, or 2% of r²SCAN+rVV10's value. RPBE, without dispersion, has the same sign as r²SCAN+rVV10."}], "rate_constants": {"about": "log₁₀ of rates in s⁻¹ over one saddle at one site, by harmonic transition-state theory. Each takes its method's energies, and r²SCAN+rVV10's quantum vibrations of the atoms that the zero-point terms cover, with those under 50 cm⁻¹ raised to that. The spread is that of the methods with dispersion. It isn't the whole error, since tunnelling, other paths, anharmonic motion and the other atoms' entropy are left out. None is given where a barrier is too low for the theory, or from a molecule that the method binds by under 3kT. They haven't been checked against measurements, and aren't rates of growth or etching.", "tables": [{"of": "From the surface before the step over the saddle. The products lie above this saddle, so the whole step can be far slower.", "rates": [{"celsius": 25, "log10_per_second": {"r²SCAN+rVV10": 0.9, "rev-vdW-DF2": 2.7, "RPBE": 2.2}, "spread_in_decades": 1.8}, {"celsius": 250, "log10_per_second": {"r²SCAN+rVV10": 5.8, "rev-vdW-DF2": 6.8, "RPBE": 6.5}, "spread_in_decades": 1.0}, {"celsius": 600, "log10_per_second": {"r²SCAN+rVV10": 8.4, "rev-vdW-DF2": 9.0, "RPBE": 8.8}, "spread_in_decades": 0.6}]}, {"of": "Backwards from the path's end over the saddle.", "rates": [{"celsius": 25, "log10_per_second": {"r²SCAN+rVV10": 4.9, "rev-vdW-DF2": 5.9, "RPBE": 6.8}, "spread_in_decades": 1.0}, {"celsius": 250, "log10_per_second": {"r²SCAN+rVV10": 8.1, "rev-vdW-DF2": 8.7, "RPBE": 9.2}, "spread_in_decades": 0.6}, {"celsius": 600, "log10_per_second": {"r²SCAN+rVV10": 9.9, "rev-vdW-DF2": 10.2, "RPBE": 10.5}, "spread_in_decades": 0.3}]}]}, "notes": ["In the surface after the step the other adsorbed O atoms are in the lowest arrangement that was relaxed for this record, so the energies to the gas include their rearranging."], "states": {"about": "All of these are r²SCAN+rVV10's, unless a key names another method. An atom's number is its place in the cell, and a bonded neighbour is any atom within about 1.3 times the sum of the covalent radii, which at a saddle can be a mere contact. Energies count from the surface before the step, with any arriving gas far away. An imaginary wavenumber is from DFT's curvature along a direction that the optimiser's model gave, so its size is a lower limit. Atoms' moments are Hirshfeld's. Where a molecule has no bound empty level, its LUMO is a state of its box. A d band's centre is taken from 10 eV below the Fermi level to 5 eV above. The dipole is the whole cell's, and is positive where its positive end is on top.", "in_order": [{"state": "the surface before the step", "is": "a minimum", "energy_eV": 0.0, "lengths_Å": {"Re65–O69": 4.25, "Re63–O69": 2.01, "Re62–O69": 2.01}, "bonded_neighbours_Å": {"Re62": "O69 2.01, O67 2.02, 9 Re at 2.66 to 2.87", "Re63": "O69 2.01, 9 Re at 2.63 to 2.85", "Re65": "O66 1.71, Re55 2.48, Re59 2.50, Re54 2.53", "O69": "Re63 2.01, Re58 2.01, Re62 2.01"}, "bader_charges_e": {"Re62": 0.6, "Re63": 0.3, "Re65": 0.73, "O69": -1.03}, "work_function_eV": 5.95, "d_band_centres_from_the_fermi_level_eV": {"Re62": -0.91, "Re63": -0.84, "Re65": -0.65}, "dipole_e_Å": -0.37}, {"state": "the path's start", "is": "a minimum", "energy_eV": 0.0, "lengths_Å": {"Re65–O69": 4.25, "Re63–O69": 2.01, "Re62–O69": 2.01}}, {"state": "the saddle", "is": "a saddle", "energy_eV": 0.68, "lengths_Å": {"Re65–O69": 2.81, "Re63–O69": 2.02, "Re62–O69": 2.05}, "angles_deg": {"Re63–O69–Re65": 97, "Re62–O69–Re65": 147}, "imaginary_wavenumber_per_cm": 53, "bonded_neighbours_Å": {"Re62": "O67 2.03, O69 2.05, 9 Re at 2.67 to 2.87", "Re63": "O69 2.02, 9 Re at 2.64 to 2.85", "Re65": "O66 1.70, Re59 2.47, Re54 2.51, Re58 2.64", "O69": "Re63 2.02, Re62 2.05, Re58 2.06"}, "bader_charges_e": {"Re62": 0.55, "Re63": 0.32, "Re65": 0.76, "O69": -1.07}, "work_function_eV": 5.49, "dipole_e_Å": -0.1, "other_bonds_since_the_reactants": "Re58–Re65 formed, and Re55–Re65 parted"}, {"state": "the path's end", "is": "a minimum", "energy_eV": 0.24, "lengths_Å": {"Re65–O69": 2.07, "Re63–O69": 2.07, "Re62–O69": 2.21}, "bonded_neighbours_Å": {"Re62": "O67 2.03, O69 2.21, 9 Re at 2.66 to 2.85", "Re63": "O69 2.07, 10 Re at 2.65 to 3.09", "Re65": "O66 1.70, O69 2.07, Re59 2.45, Re58 2.46, Re54 3.07, Re63 3.09", "O69": "Re65 2.07, Re63 2.07, Re58 2.18, Re62 2.21"}, "bader_charges_e": {"Re62": 0.47, "Re63": 0.24, "Re65": 0.96, "O69": -1.11}, "work_function_eV": 5.31, "dipole_e_Å": 0.0, "other_bonds_since_the_reactants": "Re58–Re65 and Re63–Re65 formed, and Re54–Re65 and Re55–Re65 parted"}, {"state": "the surface after the step", "is": "a minimum", "bonded_neighbours_Å": {"Re62": "O67 2.02, 9 Re at 2.65 to 2.83", "Re63": "9 Re at 2.60 to 2.79"}, "bader_charges_e": {"Re62": 0.26, "Re63": -0.04}, "work_function_eV": 5.14, "dipole_e_Å": 0.1}, {"state": "the leaving gas", "is": "a molecule of ReO₂", "lengths_Å": {"Re65–O69": 1.7}, "bonded_neighbours_Å": {"Re65": "O66 1.70, O69 1.70", "O69": "Re65 1.70"}, "bader_charges_e": {"Re65": 1.7, "O69": -0.85}, "moments_muB": {"molecule": 3.0, "Re65": 2.82}, "homo_lumo_gap_eV": {"r²SCAN+rVV10": 1.75}}]}, "structures": {"about": "Positions in Å of the reacting groups and the atoms that hold them, with the vacuum along +z. The minima and saddles are r²SCAN+rVV10's. The slab is periodic in its plane, so two bonded atoms may be printed a cell apart.", "the path's start": "Re54 2.76 3.11 12.63; Re55 1.31 5.58 12.64; Re58 5.45 3.15 12.65; Re59 4.18 5.62 12.63; Re62 8.25 3.10 12.68; Re63 6.85 5.58 12.62; Re65 2.74 4.81 14.51; O66 2.66 5.00 16.20; O69 6.85 3.98 13.83", "the saddle": "Re54 2.76 3.18 12.73; Re55 1.42 5.52 12.57; Re58 5.49 3.09 12.60; Re59 4.10 5.65 12.67; Re62 8.25 3.11 12.68; Re63 6.84 5.59 12.63; Re65 4.13 4.12 14.61; O66 3.05 4.34 15.91; O69 6.83 3.99 13.87", "the path's end": "Re54 2.75 3.18 12.64; Re55 1.41 5.54 12.57; Re58 5.51 3.05 12.61; Re59 4.07 5.63 12.66; Re62 8.23 3.13 12.68; Re63 6.86 5.60 12.66; Re65 4.81 4.34 14.59; O66 3.58 3.98 15.72; O69 6.79 4.07 14.05"}, "run_times": ["search for an adatom's site with the learned potential PET-MAD and D3(BJ), 2 runs (70 atoms): 380 to 425 s each on 16 vCPUs (AMD EPYC).", "r²SCAN+rVV10 relaxation, with the learned potential PET-MAD choosing the steps, 11 runs (67 to 70 atoms): 150 to 2,008 s each on 16 vCPUs (AMD EPYC, Intel Xeon, Intel Xeon 6975P-C).", "r²SCAN+rVV10 single point, with a search for lower electronic states, 13 runs (67 to 70 atoms): 426 to 1,734 s each on 16 vCPUs (AMD EPYC, Intel Xeon, Intel Xeon 6975P-C).", "r²SCAN+rVV10 relaxations of a molecule in the DFT code, from several shapes and spins (3 atoms): 1,753 s on 8 vCPUs (Intel Xeon).", "starts for a second search with the learned potential PET-MAD and D3(BJ), 2 runs (70 atoms): 148 to 153 s each on 8 vCPUs (Intel Xeon).", "searches for saddles and their ends with a learned potential, and not DFT, 7 runs (70 atoms): 28 to 107 s each on one shared H100.", "single points on a second search's paths with the learned potential PET-MAD and D3(BJ), 2 runs (70 atoms): 34 to 35 s each on 4 vCPUs (Intel Xeon).", "search for the step's paths with the learned potential PET-MAD and D3(BJ), 2 runs (70 atoms): 1,249 to 2,740 s each on 16 vCPUs (AMD EPYC).", "r²SCAN+rVV10 search for saddles and their ends in the DFT code, with the learned potential PET-MAD choosing the steps (70 atoms): 6,939 s on 16 vCPUs (Intel Xeon).", "relaxations with the learned potential PET-MAD and D3(BJ) (67 atoms): 217 s on 8 vCPUs (Intel Xeon).", "r²SCAN+rVV10 relaxation of a molecule in the DFT code, with the learned potential PET-MAD choosing the steps, 2 runs (3 atoms): 80 to 139 s each on 8 vCPUs (Intel Xeon).", "r²SCAN+rVV10 single point of a molecule in the DFT code, with a search for lower electronic states, 2 runs (3 atoms): 106 to 141 s each on 8 vCPUs (Intel Xeon).", "rev-vdW-DF2 single point of a molecule in the DFT code, with a search for lower electronic states (3 atoms): 86 s on 8 vCPUs (Intel Xeon).", "RPBE single point of a molecule in the DFT code, with a search for lower electronic states (3 atoms): 56 s on 8 vCPUs (Intel Xeon).", "rev-vdW-DF2 single point, with a search for lower electronic states, 2 runs (70 atoms): 296 to 482 s each on 16 vCPUs (AMD EPYC, Intel Xeon).", "RPBE single point, with a search for lower electronic states, 2 runs (70 atoms): 339 to 498 s each on 16 vCPUs (AMD EPYC, Intel Xeon).", "rev-vdW-DF2 single points on 3 structures in the DFT code, with a search for lower electronic states (70 atoms): 903 s on 16 vCPUs (AMD EPYC).", "RPBE single points on 3 structures in the DFT code, with a search for lower electronic states (70 atoms): 1,128 s on 16 vCPUs (Intel Xeon).", "r²SCAN+rVV10 force constants by finite differences in the DFT code, 4 runs (67 to 70 atoms): 782 to 1,819 s each on 16 vCPUs (AMD EPYC).", "r²SCAN+rVV10 force constants by finite differences in the DFT code (3 atoms): 402 s on 8 vCPUs (Intel Xeon).", "relaxations with a learned potential, and not DFT (70 atoms): 1 s on one shared H100."]}